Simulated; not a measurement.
{"formula": "RhIrZn4Si2", "space_group": "P-6m2", "property": "optical response and colour of a metal", "method": {"name": "r²SCAN", "program": "dft", "known_error": "In our tests on 21 metals, its reflectance near 633 nm missed the measured one by 4 percentage points in the median, but by 19 to 28 in copper, TiN and AuAl₂, and in an earlier test by 38 in VN."}, "notes": ["The spectrum is that of independent particles, without local fields or spin–orbit coupling. The free electrons' damping isn't calculated, but taken as 0.1 eV. The transitions between bands are smeared by 0.1 eV, and their lifetimes, which would smooth peaks and dips, are left out.", "A reflectance is a flat surface's at normal incidence, and the colour is that of its mirror reflection in daylight. They and ε are means over polarisations. The film is free-standing and has that mean ε, and the sunlight is AM1.5G. The sphere is far smaller than the wavelength, and a value for a range is a mean over photon energy. The dip is the lowest clear local minimum from 390 to 750 nm, and its place is only rough.", "The lowest plasmon is taken as the first energy at which ε₁ rises through zero with an ε₂ under 2, or under 5 if that zero is sharp. The strongest peak of energy loss can lie far higher. Over 8 eV ε₁ often grazes zero, so the plasmon can be many eV wide, and another zero could have counted. Its energy hasn't been tested against measurement."], "structure": {"cell": {"a": 4.039, "c": 8.243}, "sites": [["Rh", "1a", 0, 0, 0], ["Ir", "1d", "1/3", "2/3", 0.5], ["Zn", "2g", 0, 0, 0.3216], ["Zn", "2h", "1/3", "2/3", 0.1747], ["Si", "1e", "2/3", "1/3", 0], ["Si", "1f", "2/3", "1/3", 0.5]], "relaxed_in": "r²SCAN", "starting_structure": "a calculated one from the Open Quantum Materials Database"}, "values": {"unscreened_plasma_energy_of_free_electrons_eV": 5.72, "least_unscreened_plasma_energy_over_polarisations_eV": 2.45, "polarisation_of_plasmon_and_onset": "across c", "lowest_plasmon_eV": 17.99, "interband_onset_eV": null, "reflectance_percent": {"450 nm": 43, "550 nm": 40, "633 nm": 46, "650 nm": 46}, "permittivity_at_633_nm": {"ε1": 3.8, "ε2": 11}, "dip_in_reflectance": {"wavelength_nm": 540, "reflectance_percent": 40}, "interband_ε2": {"0.5 eV": 10, "0.75 eV": 14, "1 eV": 8.6, "1.25 eV": 8.3, "1.5 eV": 8.5, "2 eV": 11, "3 eV": 16, "5 eV": 9.3}, "colour_CIELAB": {"L*": 71, "a*": 4, "b*": -2, "C*": 4}, "sunlight_absorbed_by_an_opaque_piece_percent": 49, "daylight_through_a_10_nm_film_percent": 38, "width_of_hyperbolic_range_eV": 0.36, "absorption_of_a_small_sphere_in_water_um2_per_um3": {"400 to 700 nm": 12, "700 to 1350 nm": 5.9}, "mean_interband_ε2_from_800_to_2500_nm": 10}, "ground_state": {"method": "r²SCAN", "program": "dft", "energy_above_hull_meV_per_atom": 2, "magnetic_order": "none"}, "notes_on_the_results": {"notes": ["The free electrons' plasma energy is 5.72 eV (6.8 across c and 2.4 along c). The plasmon is given for light polarised across c, where the crystal conducts best. That polarisation's ε₁ first rises through zero at 2.11 eV, but with an ε₂ of 13 that is too damped to count as a plasmon. The lowest zero that is sharp, or has little loss, is the plasmon at 17.99 eV.", "Up to 8 eV, the mean ε₂ of the transitions between bands has local peaks of 15 at 0.7 eV, 16 at 3.1 eV, 14 at 3.8 eV and 12 at 5.9 eV. For light polarised across c, the ε₂ of the transitions between bands is already over 1 at 0.3 eV, the lowest energy that is looked at, so no onset is given. A clear window, in which it stays under 1 just above the plasmon, is looked for only where the plasmon lies under 5 eV.", "At 633 nm, by axis, ε is −1.6 + 14i across c and 15 + 5.5i along c. Depending on the polarisation, it reflects 50% across c and 36% along c, a contrast of 14 points.", "The absorption of a small sphere of it in water has no strong, clear peak between 0.5 and 5 eV, but rises to 39 μm² per μm³ by 5 eV. The sphere's plasmon needs ε₁ near −3.5 and a small ε₂.", "From 0.90 eV to 1.26 eV the crystal is hyperbolic: ε₁ is negative for one polarisation and positive for another, and in both larger in size than ε₂. The loss matters least at 0.96 eV, where ε is −34 + 18i across c and 4.8 + 2.4i along c. Its lower end is set by the positive ε₁, and just beyond it ε is 2.8 + 3.1i along c. Its upper end is set by the negative ε₁, and just beyond it ε is −14 + 14i across c."]}, "run_times": {"this_property": ["r²SCAN single point with independent-particle optics (8 atoms, 726 k-points, 93 bands, k·p interpolation between the k-points): 62 s on 4 vCPUs (AMD EPYC)."]}}